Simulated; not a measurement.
{"material": "amorphous Si₃₉La₃₆Sc₂₅ oxynitride with 30% N", "family": "silicate, aluminate and oxynitride glasses", "design": {"Al": 0, "Mg": 0, "Sr": 0, "La": 36, "Y": 0, "Sc": 25, "Ta": 0, "Ti": 0, "nitrogen": 30}, "nominal_atomic_percent": {"Si": 15.76, "La": 14.55, "Sc": 10.11, "O": 41.7, "N": 17.87}, "method": "A learned potential (a NEP fitted to r²SCAN) cooled 16 melts of about 402 atoms from 3730 K at 7 K/ps in LAMMPS. Anions were kept from pairing in the melts, and any percentage of N in the name is of the anions. The densities and neighbours are the potential's, at 300 K, over the 16 that stayed amorphous. The mean coordination counts the anions around a cation, which lie within 3.2 Å of La, 2.75 Å of Sc and 2.1 Å of Si, or 0.1 Å more for nitrogen. The neighbours are counted in the same way. The rest are means over small cells, which the potential quenched faster. r²SCAN in the DFT code relaxed the atoms without spin, in a cell whose volume the potential had set, and HSE06 was run on the result. A gap lies between a cell's highest filled and lowest empty levels at Γ, so tail and defect states count. The formation energy is from the elements' crystals and O₂ and N₂ molecules, with no correction. The quench is many orders of magnitude faster than any real melt's, and the glass has no hydrogen or pores, so a deposited film may be denser or lighter. This composition may crystallise, unmix or lose nitrogen when it is really melted.", "check_against_measurements": {"summary": "This method's density was compared with 56 measurements on bulk silicate, aluminate and oxynitride glasses, of which 23 were new after the potential's last refit. It was 4% low on average and 11% low at worst, in the only glass with Ta, and a change between two glasses was off by 3.7% (root mean square). Only one glass had Ti, and every one with nitrogen also had Mg, Sr, Sc, Y or La. The number density is the same quantity over the known mean mass, so it has the same errors. No deposited film was compared, and nor was any gap, formation energy or coordination number.", "properties": {"density": {"bar": "met", "least_change_taken_as_resolved": "8%"}, "number density": {"bar": "met", "least_change_taken_as_resolved": "8%"}}}, "density_g_per_cm3": {"mean": 4.56, "standard_error": 0.007}, "atoms_per_nm3": {"mean": 71.595, "standard_error": 0.091}, "mean_coordination": {"mean": 5.559, "standard_error": 0.012}, "formation_energy_ev_per_atom": {"mean": -2.805, "standard_error": 0.012}, "r2scan_gap_ev": {"mean": 3.127, "standard_error": 0.075}, "hse06_gap_ev": {"mean": 4.029, "standard_error": 0.08}, "each_glass_density_g_per_cm3": [4.571, 4.528, 4.567, 4.565, 4.552, 4.561, 4.58, 4.555, 4.593, 4.514, 4.527, 4.513, 4.574, 4.61, 4.596, 4.561], "neighbours": {"La": {"O": {"number": 5.455, "distance_angstrom": 2.578}, "N": {"number": 1.804, "distance_angstrom": 2.699}}, "Sc": {"O": {"number": 3.951, "distance_angstrom": 2.158}, "N": {"number": 1.591, "distance_angstrom": 2.231}}, "Si": {"O": {"number": 2.063, "distance_angstrom": 1.659}, "N": {"number": 1.937, "distance_angstrom": 1.719}}}, "small_cells": {"asked": 6, "relaxed": 6, "with_hse06": 6, "whose_relaxation_ended_early": 0, "with_crystalline_order": 0}, "run_times": ["a learned potential's quench at 7 K/ps in LAMMPS, 4 melts to a run, 4 runs (401 to 403 atoms): 4,331 to 4,398 s each on 4 vCPUs (AMD EPYC).", "a learned potential's quench of 6 small cells in LAMMPS (79 atoms): 200 s on 4 vCPUs (AMD EPYC).", "r²SCAN relaxation, 6 runs (79 to 82 atoms): 32 to 93 s each on 16 vCPUs (AMD EPYC).", "r²SCAN single point, 6 runs (79 to 82 atoms): 8 to 11 s each on 16 vCPUs (AMD EPYC).", "HSE06 single point, 6 runs (79 to 82 atoms): 17 to 35 s each on 16 vCPUs (AMD EPYC, Intel Xeon)."]}